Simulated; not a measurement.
{"formula": "KMnScS3", "space_group": "Cmcm", "property": "altermagnetism and spin splitting", "method": {"name": "r²SCAN", "program": "dft", "known_error": "Its classing of a given order agreed with a second analysis for all 137 antiferromagnets in our tests, so it is as sure as the calculated order and structure."}, "notes": ["In the calculated order, spins are opposed in all of the Mn–Mn pairs at 3.84 Å and in none at 5.19 Å. The real crystal's pattern can be another.", "The remaining notes are on the crystal's structure and ground state.", "r²SCAN can choose the wrong magnetic order, or give one to a crystal that really has none."], "caution": "The crystal's structure or ground state is in some doubt; see the notes after the results.", "values": {"is_altermagnet": false, "largest_spin_moment_within_a_sphere_μB": 3.89}, "structure": {"cell": {"a": 3.839, "b": 14.19, "c": 10.159}, "sites": [["K", "4c", 0, 0.2587, 0.25], ["Mn", "4c", 0, 0.5376, 0.25], ["Sc", "4a", 0, 0, 0], ["S", "4c", 0, 0.9401, 0.25], ["S", "8f", 0, 0.3804, 0.5524]], "relaxed_in": "r²SCAN", "starting_structure": "a calculated one from the Alexandria database"}, "ground_state": {"method": "r²SCAN", "program": "dft", "energy_above_hull_meV_per_atom": 24, "magnetic_order": "antiferromagnetic"}, "notes_on_the_results": {"notes": ["It isn't an altermagnet, since a translation takes one spin's atoms to the other's, which makes the two spins' bands the same at every k-point. None of the orders that were searched is one.", "The remaining notes are on the crystal's structure and ground state.", "Without a U, the gap in r²SCAN of a compound with moments on an open d shell can be several times too narrow."]}}